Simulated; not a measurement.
{"compound": "Lu(hmds)(C10H9)2", "formula": "C26H36LuNSi2", "g_per_mol": 593.7, "ligands_with_charges_guessed_from_their_bond_lengths": {"hmds": "C[Si](C)(C)[N-][Si](C)(C)C, bound by 1 N in the start", "C10H9": "Cc1cc2cccc[c-]2c1, bound by 5 C in the start"}, "crystal": "This packing is hypothetical. The start is the measured structure of Gd(hmds)(C10H9)2 (at 90 K, Tardif and Kaita, 2008, doi:10.1039/b801707g; COD 7003965), with its Gd replaced by Lu. A real crystal of the compound, if there is one, may pack or join in another way, which would probably make it less volatile. As it's used here, it's in P2_1/c and is made of molecules, with 4 C26H36LuNSi2 in a primitive cell.", "method": "Plane-wave PAW DFT in VASP 6.6.1, at 520 eV, without spin–orbit coupling. rev-vdW-DF2 relaxed the crystal, with its cell and in its starting symmetry unless a mode at Γ proved clearly unstable, and the free molecule. r²SCAN-D4, r²SCAN+rVV10 and, in all but the dearest crystals, PBE0-D4 are single points on those structures. The compound is taken to stay this crystal and to evaporate whole: melting, other crystal forms, the loss of a ligand and decomposition weren't calculated, so a value doesn't show that it can be sublimed. Each molecule is in a cube that keeps it over 9 Å from its images, with a dipole correction. The crystal's k-mesh is 2×1×1 for its energies, in a primitive cell of 10.8×14.8×15.4 Å, and repeats over at least 10.5 Å for its relaxation. PBE0's exact exchange is cut off at 7 Å in both phases. No larger or smaller molecule was tried in the vapour. Its vibrations weren't calculated, so it has no vapour pressure, and the crystal's stability is untested.", "known_errors": ["In a check against measurements, rev-vdW-DF2 met our marks for enthalpies and temperatures, but missed our mark for changes between like compounds. They're mostly halides, carbonyls, cyclopentadienyls and β-diketonates, with no amide or alkoxide. Some vibrations, single points and gases' shapes were redone after its first scores.", "On 69 measured crystals the enthalpy's mean error was 13% in rev-vdW-DF2, 13% in r²SCAN-D4, 19% in r²SCAN+rVV10 and 11% in PBE0-D4, with biases of +8%, +3%, +17% and +3%. Part of that is the measurements', as two of one compound differ by 13% on average, in the 39 that have several. In rev-vdW-DF2 the change between 92 like pairs was off by 14 kJ/mol (81% of its mean size), with the right sign in 40 of the 53 changes of 10 kJ/mol or more.", "On 29, the kelvins at which a measured pressure is reached were off by 8%, 12%, 8% and 12%, in that order of methods, and the pressures by a mean 1.0, 1.6, 1.0 and 1.7 powers of ten. For the 16 metal-organics, hypothetical packings included, log10 of the calculated pressure over the measured one averaged +1.2, +1.9, +0.1 and +2.4, and 9 M(acac)3's entropies of sublimation were 12 to 20% too high, which r²SCAN+rVV10's high enthalpies offset.", "Hypothetical packings were off by 24% in 25 enthalpies and 15% in 6 temperatures, in rev-vdW-DF2. The worst temperature, ZrBr4's, was off by -44%.", "A second DFT program, our DFT code, repeated 44 early crystals' static energies on the same structures. It differed by a mean 1.5% in r²SCAN+rVV10, but was always lower in rev-vdW-DF2: by 4 to 7% for compounds with carbon, and by up to 18% for halides.", "In small crystals, 680 eV (six tested) or finer grids (five) moved the static energies by 0.6% at most. Another 3 Å on the least vacuum and the mesh's least repeat (eleven) moved them by up to 0.3%, or 2% in SbI3. A larger cell for the vibrations moved six crystals' entropies by up to 1.6%, and their lowest optical modes by up to 7%, but in 39 whose first cell had forces of over 0.04 eV/Å it moved the entropy by up to 6%, and in 17 of those a low mode by 10 to 58%. ", "For a random 30 early molecules of over 35 atoms, a longer search of the gas's shapes, from another seed, gained at most 0.6 kJ/mol (0.3% of the static energy). "], "spin": {"net_unpaired_electrons": "0", "about": "No other spin of the crystal's own molecule was calculated. The 4f shell of Lu is held in the core, and isn't counted."}, "sublimation": [{"change": "Lu(hmds)(C10H9)2, crystal → Lu(hmds)(C10H9)2, gas", "static_energy_kJ_per_mol": {"rev-vdW-DF2": 149.1, "r²SCAN-D4": 131.0, "r²SCAN+rVV10": 152.1, "PBE0-D4": 127.8, "range": "24.3 kJ/mol, 17% of their mean size"}, "enthalpy_at_298_K_kJ_per_mol_guessed_as_2RT_less": {"rev-vdW-DF2": 144.2, "r²SCAN-D4": 126.1, "r²SCAN+rVV10": 147.2, "PBE0-D4": 122.8, "range": "24.4 kJ/mol, 18% of their mean size"}}], "parts_of_the_first_static_energy_kJ_per_mol": {"parting_the_rigid_molecules_in_rev-vdW-DF2": 154.3, "their_relaxing_in_the_gas_in_rev-vdW-DF2": -5.2, "the_D4_term_of_r²SCAN-D4": 96.8, "the_D4_term_of_PBE0-D4": 153.2}, "in_rev-vdW-DF2": {"mean_bonds_Å": {"relaxed_crystal": {"Lu–N": 2.153, "Lu–C": 2.621}, "gas": {"Lu–N": 2.158, "Lu–C": 2.621}}, "crystal": {"density_g_per_cm3": 1.597, "short_contacts_between_molecules_Å": {"H···H": 2.06, "C···H": 2.81, "C···C": 3.43}, "space_group": "P2_1/c", "hall_symbol": "-P 2ybc", "cell_Å_and_degrees": [10.815, 15.391, 18.104, 90.0, 124.977, 90.0], "fractional_sites": "Lu 0.0643 0.7877 0.6759; Si 0.3142 0.6173 0.7026; Si 0.3263 0.8069 0.6619; N 0.2426 0.7216 0.6788; C 0.4377 0.8967 0.9151; C 0.3327 0.9648 0.8918; C 0.6420 0.9129 0.5889; C 0.7140 0.9775 0.5706; C 0.3917 0.8109 0.8951; C 0.1804 0.9479 0.8477; C 0.6678 0.8254 0.5850; C 0.8088 0.9556 0.5451; C 0.8809 0.6643 0.7636; C 0.9385 0.6636 0.4697; C 0.4832 0.6037 0.8231; C 0.3796 0.5823 0.6300; C 0.1674 0.5367 0.6839; C 0.5358 0.8187 0.7492; C 0.2916 0.8074 0.5476; C 0.1542 0.7111 0.8244; C 0.9831 0.8221 0.7844; C 0.8125 0.7176 0.5479; C 0.9099 0.8230 0.5044; C 0.2369 0.7909 0.8516; C 0.1290 0.8607 0.8265; C 0.7651 0.8004 0.5603; C 0.8315 0.8666 0.5361; C 0.0004 0.7304 0.7873; C 0.8908 0.7322 0.5071; C 0.2406 0.9116 0.6738; H 0.5567 0.9129 0.9484; H 0.3743 0.0316 0.9087; H 0.5652 0.9331 0.6065; H 0.6898 0.0457 0.5737; H 0.4739 0.7592 0.9136; H 0.1002 0.0003 0.8308; H 0.6109 0.7762 0.5990; H 0.8597 0.0063 0.5281; H 0.8475 0.6690 0.8109; H 0.9221 0.5978 0.7683; H 0.7772 0.6734 0.6954; H 0.8799 0.6730 0.3965; H 0.9095 0.5982 0.4800; H 0.0605 0.6657 0.5002; H 0.5770 0.6471 0.8396; H 0.5260 0.5363 0.8343; H 0.4573 0.6163 0.8729; H 0.2894 0.5850 0.5571; H 0.4211 0.5147 0.6466; H 0.4740 0.6227 0.6422; H 0.1378 0.5460 0.7324; H 0.0629 0.5407 0.6153; H 0.2111 0.4699 0.6933; H 0.5640 0.8205 0.8181; H 0.5782 0.8790 0.7380; H 0.5979 0.7640 0.7453; H 0.3456 0.7509 0.5395; H 0.3378 0.8662 0.5370; H 0.1707 0.8037 0.4924; H 0.2019 0.6463 0.8363; H 0.8784 0.8569 0.7591; H 0.7775 0.6540 0.5564; H 0.9656 0.8545 0.4769; H 0.1163 0.9218 0.6337; H 0.2746 0.9639 0.6470; H 0.2902 0.9286 0.7447"}, "gas": {"Lu(hmds)(C10H9)2": {"search": "The learned potential OrbMol-v2 relaxed 32 shaken starts, with any groups turned, and no other isomer tried. DFT relaxed the shape that it has in the crystal's start, and the potential's lowest. They ended within 0.3 kJ/mol.", "ligand_atoms_at_bonding_distance": "Lu has 10 C and 1 N", "dipole_D": 1.17, "structure_Å": "Lu 0.142 -0.302 0.018; Si -1.819 1.887 -2.014; Si -1.998 1.562 1.015; N -1.386 1.121 -0.528; C 2.030 3.073 1.875; C 2.587 2.026 2.657; C 2.297 -3.976 0.985; C 1.731 -3.606 2.228; C 1.700 2.879 0.546; C 2.821 0.775 2.117; C 1.674 -3.654 -0.209; C 0.502 -2.967 2.292; C 2.487 -1.027 -2.666; C -2.950 -1.780 -1.299; C -1.008 3.582 -2.227; C -3.684 2.171 -2.145; C -1.306 0.822 -3.487; C -1.999 3.409 1.385; C -3.726 0.917 1.410; C 1.792 1.117 -1.381; C 2.714 -0.577 -0.111; C -0.457 -2.514 -1.212; C -1.493 -2.144 0.814; C 1.955 1.621 -0.053; C 2.527 0.550 0.748; C 0.439 -2.969 -0.185; C -0.191 -2.685 1.090; C 2.309 -0.207 -1.422; C -1.674 -2.115 -0.590; C -0.780 0.810 2.305; H 1.860 4.048 2.337; H 2.834 2.219 3.704; H 3.243 -4.522 0.971; H 2.257 -3.857 3.151; H 1.276 3.693 -0.048; H 3.255 -0.025 2.722; H 2.123 -3.948 -1.161; H 0.048 -2.734 3.259; H 3.458 -0.794 -3.135; H 1.707 -0.815 -3.413; H 2.478 -2.104 -2.451; H -3.727 -2.519 -1.041; H -2.817 -1.802 -2.389; H -3.325 -0.785 -1.018; H -1.287 4.264 -1.408; H -1.334 4.047 -3.173; H 0.091 3.521 -2.249; H -4.251 1.229 -2.066; H -3.937 2.632 -3.114; H -4.051 2.849 -1.356; H -0.232 0.576 -3.468; H -1.865 -0.126 -3.520; H -1.504 1.357 -4.430; H -1.001 3.849 1.237; H -2.306 3.597 2.427; H -2.709 3.941 0.731; H -4.469 1.365 0.730; H -4.018 1.184 2.439; H -3.802 -0.176 1.308; H 1.434 1.682 -2.240; H 3.152 -1.529 0.176; H -0.317 -2.641 -2.286; H -2.252 -1.906 1.557; H -0.541 -0.276 2.298; H -1.295 0.911 3.276; H 0.153 1.388 2.395"}}}, "run_times": ["r²SCAN single point on a molecule, to choose its spin, in VASP (66 atoms): 102 s on 16 vCPUs (AMD EPYC).", "rev-vdW-DF2 relaxation of a crystal and its cell in VASP (264 atoms): 2,654 s on 32 vCPUs (AMD EPYC).", "single points on a crystal, up to r²SCAN+rVV10, in VASP (264 atoms): 993 s on 32 vCPUs (AMD EPYC).", "single points on a crystal, up to PBE0, in VASP (264 atoms): 3,341 s on 32 vCPUs (AMD EPYC).", "rev-vdW-DF2 single point on a molecule in its crystal's shape, in VASP (66 atoms): 151 s on 16 vCPUs (AMD EPYC).", "a search of a molecule's shapes, with the learned potential OrbMol-v2 (66 atoms): 476 s on 8 vCPUs (AMD EPYC).", "rev-vdW-DF2 relaxation of a molecule in VASP, 2 runs (66 atoms): 1,647 to 2,428 s each on 16 vCPUs (AMD EPYC, Intel Xeon).", "single points on a molecule, up to r²SCAN+rVV10, in VASP (66 atoms): 874 s on 16 vCPUs (AMD EPYC).", "single points on a molecule, up to PBE0, in VASP (66 atoms): 308 s on 16 vCPUs (AMD EPYC)."]}